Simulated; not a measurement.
{"material": "amorphous In₅₅Zn₃₉Ga₆ oxide", "nominal_atomic_percent": {"Ga": 2.6, "In": 23.86, "O": 56.62, "Zn": 16.92}, "how_its_cells_were_made": "The learned potential PET-MAD-S 1.6 cooled 6 melts of about 98 atoms (starting temperature 2900 to 3200 K) at 64 to 71 K/ps, with its pressure corrected to DFT's, to 45% of their starting temperature, and then to 300 K in a few ps. VASP, in r²SCAN+rVV10 without spin, then relaxed each glass's atoms and volume at 0 K. Springs kept the hot anions from pairing. So fast a quench leaves more disorder than a real glass has, and the composition may really crystallise or unmix.", "cells": 6, "density": {"method": "The volume that VASP's r²SCAN+rVV10 gave after the learned potential's quench.", "known_error": "It was 4% from the measured density (root mean square) in 45 oxide glasses and dense films.", "g_per_cm3": 6.3}, "thermal_conductivity": {"method": "Calculated by the harmonic theory of Allen and Feldman, in r²SCAN+rVV10 without spin, by our plane-wave PAW DFT code. That relaxed each cell's atoms again at its volume, to 0.003 eV/Å, and found its force constants by perturbation theory, at 500 eV and Γ. They were interpolated to 4×4×4 wavevectors, with the long-ranged forces of the Born charges. A mode's diffusivity sums its couplings to the others by the heat flux, and we gave that sum's delta function a Gaussian's standard deviation of 0.96 to 0.99 meV, which is four spacings of the lower half of the modes. The modes have Bose–Einstein statistics, and the structure is frozen at every temperature. Anharmonicity, the long free paths of sound waves, any electrons' heat and a film's interfaces are left out.", "known_error": "It usually reads low, and it failed its check on films. For about 55 bulk oxide glasses at room temperature, it gave a median 0.8 of the measured value, and 0.65 to 1.1 for eight in ten. About a quarter of those were measured as diffusivities, which we multiplied by our own heat capacities. For 19 oxide and nitride films the median was 0.8 too, but that range was 0.5 to 1.6, and it predicted the changes between one laboratory's films no better than assuming none. In–Zn and In–Ga–Zn oxides read 0.45 to 0.75, and no oxide of Hf or Zr could be checked. Other temperatures are nearly unchecked, and the cold values can be much lower still, as Si₃N₄'s was at 100 K.", "numerical_tests": "In tests on three to fourteen oxide cells each, other k-points, a higher cutoff or HSE06 moved the value at 300 K by under 2%. Twice the atoms moved Al₂O₃'s by 2%, and SiO₂'s by −1 ± 8%. VASP's force constants, with our own sum, agreed within 3% in two cells.", "cautions": ["Some of these results are doubtful; see the notes after them."], "at_300_k_w_per_m_k": 0.77, "its_standard_error_over_the_cells": 0.02, "by_cell_at_300_k_w_per_m_k": {"1": 0.765, "2": 0.841, "3": 0.747, "4": 0.732, "5": 0.777, "6": 0.759}, "thermal_diffusivity_at_300_k_mm2_per_s": 0.302, "by_temperature_w_per_m_k": {"100 K": 0.453, "150 K": 0.583, "200 K": 0.671, "250 K": 0.73, "300 K": 0.77, "400 K": 0.818, "500 K": 0.843, "600 K": 0.858}, "notes_on_the_results": {"cautions": ["In cell 3, the Bragg reflections are near or over our limit for a glass, so there may be some crystalline order.", "In cell 2, some interpolated modes away from Γ are imaginary, and are left out."]}}, "minimum_thermal_conductivity": {"method": "Cahill and Pohl's formula, for comparison, with the speeds of sound from Voigt's averages of VASP's r²SCAN+rVV10 elastic constants. For those a learned potential proposed how the ions follow a strain.", "known_error": "For about 75 oxides and nitrides, the value at 300 K was a median 1.0 times the measured one, and 0.7 to 1.6 for eight in ten. Such cells' Young's moduli average about a fifth under the measured ones, so the speeds are probably a tenth low.", "longitudinal_and_transverse_speeds_km_per_s": [4.97, 2.47], "at_300_k_w_per_m_k": 0.9, "at_high_temperature_w_per_m_k": 1.0}, "thermodynamics": {"method": "Our harmonic sums over the same r²SCAN+rVV10 modes of our DFT code, at constant volume.", "known_error": "They weren't checked against measurements. They leave out anharmonicity, expansion, the glass transition and the configurational entropy.", "heat_capacity_j_per_g_k": {"100 K": 0.189, "150 K": 0.269, "200 K": 0.33, "250 K": 0.373, "300 K": 0.404, "400 K": 0.442, "500 K": 0.462, "600 K": 0.474}, "vibrational_entropy_at_300_k_j_per_k_and_mole_of_atoms": 22.8, "zero_point_energy_mev_per_atom": 59.3}, "vibrations": {"method": "Our sums over the same harmonic r²SCAN+rVV10 modes and Allen–Feldman diffusivities of our DFT code, with the cells pooled. A participation ratio is 1 where all atoms share a mode's energy equally.", "known_error": "They weren't checked against measurements. In four cells of various glasses, VASP's wavenumbers agreed within about 5 cm⁻¹ (root mean square). So small a cell describes the lowest band poorly, and overstates a localised mode's participation ratio.", "columns": ["per cent of the modes", "their mean diffusivity in mm²/s", "per cent of the conductivity at 300 K", "their mean participation ratio at Γ", "per cent of the infrared intensity at Γ, by the Born charges of every cell"], "by_wavenumber_per_cm": {"0 to 50": [1.9, 0.879, 6.8, 0.17, 0.2], "50 to 100": [10.5, 0.444, 19.1, 0.3, 1.1], "100 to 150": [13.5, 0.392, 21.2, 0.33, 2.2], "150 to 200": [10.1, 0.362, 14.2, 0.36, 3.4], "200 to 250": [8.6, 0.252, 8.2, 0.35, 4.9], "250 to 300": [6.6, 0.156, 3.7, 0.3, 7.9], "300 to 350": [6.6, 0.2, 4.5, 0.25, 15.9], "350 to 400": [6.7, 0.227, 4.8, 0.25, 16.6], "400 to 450": [6.5, 0.242, 4.7, 0.25, 15.5], "450 to 500": [6.8, 0.245, 4.6, 0.26, 13.2], "500 to 550": [6.6, 0.221, 3.7, 0.25, 7.6], "550 to 600": [6.4, 0.194, 2.8, 0.22, 5.1], "600 to 650": [4.9, 0.134, 1.4, 0.16, 3.2], "650 to 700": [2.9, 0.056, 0.3, 0.06, 2.0], "700 to 750": [1.0, 0.013, 0.0, 0.03, 0.7], "750 to 800": [0.3, 0.007, 0.0, 0.02, 0.4]}}, "dielectric_response": {"method": "Perturbation theory in r²SCAN+rVV10 by our DFT code, on a shifted 2×2×2 mesh, with the ions' part from the harmonic modes at Γ. One soft mode can dominate that part in a cell, so these are medians over every cell.", "known_error": "These weren't themselves checked against measurements. In 356 oxide cells both constants were a median 2% above those of a method in VASP, whose static constant erred by about 25% against measured oxides. That one was 1.6 to 1.8 times too high for five of nine films with much La or Zr, and only 0.4 to 0.6 of the four highest measured constants, those of Nb₂O₅, SrTa₂O₆, LaLuO₃ and a bismuth borate.", "electronic_dielectric_constant": 4.46, "static_dielectric_constant": 14.2, "mean_born_charges_e": {"Ga": 2.8, "In": 3.2, "O": -2.11, "Zn": 2.13}}, "run_times": ["r²SCAN+rVV10 relaxation, perturbation theory with a field and Allen–Feldman sums in our DFT code, 6 runs (97 to 99 atoms): 569 to 862 s each on 16 vCPUs (AMD EPYC)."]}